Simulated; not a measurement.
{"formula": "Ni5Ga2Sn", "space_group": "I4/mmm", "property": "Bader charges", "method": {"name": "r²SCAN, with Bader's analysis of the density", "program": "our DFT code", "known_error": "In our tests on over 100 crystals, our DFT code's and VASP's mean charges of an element differed by 0.01 e in the median, and by about 0.3 e at most, in perchlorates, where our DFT code's match a calculation with all the electrons."}, "notes": ["Sites are numbered by element in the order of the structure's list, and are given only where an element's atoms differ by 0.05 e or more.", "A Bader charge is not an oxidation state: in a salt it's usually smaller, and in an alloy it also counts how the atoms share the space.", "Our own script averages the atoms' charges, and gives any maximum of the density on a bond between two like atoms of a non-metal or metalloid to those atoms.", "Electrons between the atoms, as in an electride, count as an atom's unless the density has a maximum there.", "The values leave out spin–orbit coupling."], "structure": {"cell": {"a": 3.757, "c": 13.902}, "sites": [["Ni", "2a", 0, 0, 0], ["Ni", "8g", 0, 0.5, 0.1329], ["Ga", "4e", 0, 0, 0.2454], ["Sn", "2b", 0, 0, 0.5]], "relaxed_in": "r²SCAN", "starting_structure": "a calculated one from the Alexandria database"}, "values": {"mean_charges_e": {"Ni": -0.23, "Ga": 0.32, "Sn": 0.52}, "charges_of_unlike_sites_e": {"Ni1": -0.16, "Ni2": -0.25}, "mean_basin_volumes_Å3": {"Ni": 11.9, "Ga": 11.5, "Sn": 15.5}}, "ground_state": {"method": "r²SCAN", "program": "our DFT code", "energy_above_hull_meV_per_atom": 65, "magnetic_order": "none"}, "run_times": {"this_property": ["Our DFT code, r²SCAN single point with Bader charges (8 atoms, 1,125 k-points): 36 s on 4 vCPUs (Intel Xeon)."]}}